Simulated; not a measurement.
{"formula": "C6H3O2NCl2", "space_group": "P-1", "property": "band gap", "method": {"name": "HSE06, without phonons or spin–orbit coupling, but for the values that name the coupling", "program": "dft", "known_error": ""}, "notes": ["Coordinates of k are in the reciprocal axes of the conventional cell.", "The remaining notes are on the crystal's structure and ground state.", "Another structure of this formula may hold other molecules, as an isomer does, and then isn't a form of the same compound."], "structure": {"cell": {"a": 7.087, "b": 7.193, "c": 8.155, "alpha": 71.31, "beta": 70.85, "gamma": 64.14}, "sites": [["C", "2i", 0.061, 0.2397, 0.1057], ["C", "2i", 0.0948, 0.7313, 0.1282], ["C", "2i", 0.102, 0.2503, 0.7536], ["C", "2i", 0.114, 0.734, 0.9534], ["C", "2i", 0.2563, 0.2206, 0.9859], ["C", "2i", 0.28, 0.2277, 0.8078], ["H", "2i", 0.0455, 0.2333, 0.2439], ["H", "2i", 0.2287, 0.7136, 0.1757], ["H", "2i", 0.3931, 0.2007, 0.0308], ["O", "2i", 0.0035, 0.1697, 0.5517], ["O", "2i", 0.2236, 0.3357, 0.4498], ["N", "2i", 0.1119, 0.2513, 0.5717], ["Cl", "2i", 0.3592, 0.7052, 0.8054], ["Cl", "2i", 0.4706, 0.8074, 0.3305]], "relaxed_in": "r²SCAN+rVV10", "starting_structure": "a measured one from the Crystallography Open Database"}, "values": {"band_gap_eV": 3.27, "gap_type": "indirect", "valence_top_at": "zone-boundary point k = (0, 0.5, 0)", "conduction_bottom_at": "zone-boundary point k = (0.5, 0.5, 0.5)", "least_direct_gap_eV": 3.32, "least_direct_gap_at": "zone-boundary point k = (0.5, 0.5, 0.5)", "band_gap_with_spin_orbit_eV": 3.27}, "ground_state": {"method": "r²SCAN+rVV10", "program": "dft", "energy_above_hull_meV_per_atom": 467, "band_gap_eV": 2.4, "magnetic_order": "none"}, "notes_on_the_results": {"notes": ["Spin–orbit coupling doesn't change the gap in r²SCAN on this structure, and so is taken not to change HSE06's.", "The remaining notes are on the crystal's structure and ground state.", "Another structure of this formula, a measured one (COD 4512760) in space group C2/c, lies 220 meV per atom below the crystal."]}, "run_times": {"this_property": ["HSE06 single point with band energies (28 atoms, 36 k-points, bands at 6 k-points): 38 s on 16 vCPUs (Intel Xeon).", "r²SCAN single point, 2 runs (28 atoms): 5 s (36 k-points) and 17 s (144 k-points) on 16 vCPUs (Intel Xeon).", "r²SCAN single point with band energies, 3 runs (28 atoms, 36 k-points): from 11 s (bands at 30 k-points) to 19 s (bands at 131 k-points) on 16 vCPUs (Intel Xeon), summing to 42 s.", "r²SCAN+SOC single point with band energies (28 atoms, 36 k-points, with a search for the band edges over many further k-points): 17 s on 16 vCPUs (Intel Xeon).", "Together these used 32 vCPU-minutes.", "Of these, the runs added for a study of the band edges with spin–orbit coupling (methods run: r²SCAN, r²SCAN+SOC) used 22 vCPU-minutes.", "A calculation may also rest on runs that weren't added for it."]}}